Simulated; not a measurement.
{"formula": "YSc5N6", "space_group": "C2/m", "property": "point defect", "of": {"defect": "O on N's site", "site": ["N", "4i", 0.2582, 0, 0.7446]}, "method": {"name": "HSE06 supercell at one k-point, with the atoms held where r²SCAN left them after a search in PBEsol, and corrected for its size", "program": "VASP 6.6.1, with our DFT code for the band gap and the permittivities, and pydefect 0.10.1 for the correction"}, "notes": ["Charges from +1 to −1 were calculated, in a supercell of 72 atoms whose images lie 9.7 Å apart. There, at one mean-value k-point, away from Γ, VASP relaxed eleven defect structures with PBEsol, and then, with r²SCAN, the best at each charge that the defect held. A relaxation stops, often at its first step in the second functional, once it is predicted to gain under 4 meV more in the first or 8 meV in the second, and that gain is counted. One that runs out of steps may have up to 50 meV left. The size correction (after Kumagai and Oba) uses a static permittivity of 61 to 68 by axis. Of two sites it is on the one that is lowest at a charge of +1, by 0.02 eV in PBEsol. Its other charges were started only there, and on another site its levels may differ.", "Only the nearest neighbours are listed, so longer bonds may be left out.", "A shallow level's depth isn't the hybrid's own, since the model takes its mass and permittivity from the study in r²SCAN."], "caution": "Some of these results are doubtful; see the notes after them.", "values": {"host_band_gap_eV": 0.95, "stable_charges": [1, 0], "further_charges_may_be_stable": true, "transition_levels": [{"charges": "+1/0", "above_valence_band_eV": 0.95, "below_conduction_band_eV": 0.0, "kind": "shallow donor"}]}, "structure": {"cell": {"a": 5.6, "b": 9.701, "c": 5.595, "beta": 109.46}, "sites": [["Y", "2a", 0, 0, 0], ["Sc", "2d", 0, 0.5, 0.5], ["Sc", "4g", 0, 0.3337, 0], ["Sc", "4h", 0, 0.1689, 0.5], ["N", "4i", 0.2582, 0, 0.7446], ["N", "8j", 0.2434, 0.3284, 0.7453]], "relaxed_in": "r²SCAN", "starting_structure": "a calculated one from the Alexandria database"}, "ground_state": {"method": "r²SCAN", "program": "our DFT code", "energy_above_hull_meV_per_atom": 39, "magnetic_order": "none"}, "notes_on_the_results": {"notes": ["VASP then ran HSE06 on two of the defect's structures and on the perfect cell, with the atoms held. Those are the states that were stable in r²SCAN or might become so, and the hybrid hasn't tested any other charge. The valence-band top is the perfect cell's highest level, moved by r²SCAN's step from its k-point to the true top, and the gap of 1.0 eV is HSE06's by our DFT code.", "As the Fermi level rises through the gap, the defect's charge goes from +1 to 0. (+1/0) is shallow: no deeper state of its electron was found, and a hydrogen-like model with a calculated band mass of 0.25 free-electron masses binds it by under 0.01 eV. No negative state was found to be stable in the gap.", "Counting from the valence-band top, the study from r²SCAN's energies, in the same gap, has (+1/0) shallow, under 0.01 eV from the conduction-band bottom by a hydrogen-like model.", "At a charge of +1, it has 5 Sc at 2.26 to 2.37 Å and 1 Y at 2.34 Å, where N had 5 Sc at 2.22 to 2.31 Å and 1 Y at 2.35 Å.", "In HSE06 some of the charge is in a band at a charge of 0, so that state is left out.", "At a charge of −1 the extra electrons spread widely from each of the search's usual starting structures that settled in PBEsol, whose conduction band lies too low. So four distorted starting structures were relaxed again at a k-point where that band lies 0.75 eV higher. None gave a settled structure with those electrons localised in the gap. A DX centre isn't ruled out.", "These further numbers aren't settled. A state at a charge of 0 isn't counted, since some of the charge is in a band. If it is counted, then by HSE06's own states, at +1 and 0, (+1/0) lies 0.33 eV inside the conduction band. The energy of so spread an electron depends on the cell. At its one k-point, the perfect crystal's lowest empty level lies 0.54 eV above the conduction-band bottom, and the electron gains up to 0.15 eV by exchange with itself.", "The remaining notes are on the crystal's structure and ground state.", "In r²SCAN, a gap as narrow as this crystal's is often half the real one, or less."], "on_the_method": {"known_error": "Twenty donors' levels were 0.13 eV from measured ones on average, but the eight deeper than 0.1 eV were 0.3 off and the worst 1.2."}}, "run_times": {"this_property": ["Our DFT code, r²SCAN single point (12 atoms, 4×4×4 k-mesh): 7 s on 4 vCPUs (Intel Xeon 6975P-C).", "Our DFT code, HSE06 single point with band energies (12 atoms, 5×5×5 k-mesh, bands at 2 k-points): 1.9 min on 16 vCPUs (Intel Xeon).", "Our DFT code, r²SCAN single point with band energies (12 atoms, 135 k-points, bands at 4 k-points): 12 s on 4 vCPUs (Intel Xeon 6975P-C).", "Our DFT code, r²SCAN DFPT Γ-point phonons, permittivity and Born charges with their ground state (12 atoms, 180 k-points, 8×8×8 k-mesh for the density and further k-points of its own for the field's response): 1.9 min on 16 vCPUs (AMD EPYC).", "pydefect, finite-size charge corrections, 11 runs: 2 to 3 s each on 4 vCPUs (AMD EPYC), summing to 27 s.", "Its runs, timed or not, include those on the perfect crystal, and the semilocal search for the defect's structures."]}}